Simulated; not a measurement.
{"formula": "Tl3OsBr7", "space_group": "P1", "property": "magnetic ordering temperature, exchange couplings and magnons", "method": {"name": "r²SCAN+rVV10 fit to collinear orders' energies, with a classical Monte Carlo", "program": "The DFT code and UppASD 6.0.2", "known_error": "On insulators in our tests, it came within a quarter of the measured ordering temperature for 8 of 17, and was mostly too high."}, "notes": ["These values belong to the calculated collinear order, which may well not be the real one, and another order would have others.", "The couplings are from the energies of collinear orders, with the relaxed crystal held. 13 runs were made, in cells of up to 44 atoms. The k-meshes have 16 to 32 points.", "The model leaves out anisotropy, which can hold a collinear order against a small gain.", "The Curie–Weiss temperature is much rougher than an ordering temperature, and can have the wrong sign where couplings compete.", "A coupling's neighbours are the number of such pairs that an atom of its first site has, on average.", "With the same couplings, quantum spins S would have mean-field and Curie–Weiss temperatures (S + 1)/S times as large as these classical ones.", "The values leave out spin–orbit coupling.", "The remaining notes are on the crystal's structure and ground state.", "Without a U, the gap in r²SCAN+rVV10 of a compound with moments on an open d shell can be several times too narrow.", "The magnetic orders were compared without spin–orbit coupling, which is strong on Os, and can change which is lowest.", "r²SCAN+rVV10 can choose the wrong magnetic order, or give one to a crystal that really has none."], "caution": "Some of these results are doubtful; see the notes after them.", "values": {"neel_temperature_K": null, "mean_field_temperature_K": null, "curie_weiss_temperature_K": -75, "model_keeps_the_order": false, "magnon_bandwidth_meV": null, "mean_spins_with_what_they_induce_μB": {"Os": 2.0}, "chief_couplings": [{"pair": "Os–Os", "distance_Å": 6.15, "neighbours": 2, "spins": "parallel", "J_meV": -5.22}, {"pair": "Os–Os", "distance_Å": 7.1, "neighbours": 2, "spins": "opposed", "J_meV": -3.58}, {"pair": "Os–Os", "distance_Å": 8.26, "neighbours": 2, "spins": "opposed", "J_meV": -0.51}, {"pair": "Os–Os", "distance_Å": 8.36, "neighbours": 2, "spins": "opposed", "J_meV": -0.35}]}, "structure": {"cell": {"a": 6.148, "b": 7.1, "c": 8.258, "alpha": 78.29, "beta": 72.78, "gamma": 77.83}, "sites": [["Tl", "1a", 0, 0, 0], ["Tl", "1a", 0.0531, 0.8658, 0.5559], ["Tl", "1a", 0.5187, 0.4048, 0.772], ["Os", "1a", 0.0265, 0.4382, 0.2769], ["Br", "1a", 0.0902, 0.3587, 0.5739], ["Br", "1a", 0.3134, 0.1473, 0.1857], ["Br", "1a", 0.3301, 0.6374, 0.1778], ["Br", "1a", 0.5368, 0.9479, 0.7818], ["Br", "1a", 0.7227, 0.238, 0.3741], ["Br", "1a", 0.7379, 0.7286, 0.3702], ["Br", "1a", 0.9593, 0.5149, 0.9819]], "relaxed_in": "r²SCAN+rVV10", "starting_structure": "a calculated one from the Alexandria database"}, "ground_state": {"method": "r²SCAN+rVV10", "program": "dft", "energy_above_hull_meV_per_atom": 53, "magnetic_order": "antiferromagnetic"}, "notes_on_the_results": {"notes": ["They are fitted to E = −Σ J e·e over pairs of unit vectors, so a positive J favours parallel spins. There are 5 couplings, out to 8.7 Å, which take in those of longer bonds. Of the couplings, 1 is too small to tell from none, and taken as none. The fit misses the energies by 0.50 meV per spin, where those energies span 19 meV per spin. So large a misfit could hide weak couplings that matter, so the results are rough. One of the orders lies 9.7 meV per spin below the calculated order.", "All of one atom's couplings add up to: Os −1.56 meV. In such a sum each counts as positive where it favours this order. In the model, parallel spins lie 8.9 meV per spin above this order, with the structure held.", "Cooled in UppASD, the model ends in another collinear order, 9.7 meV per spin below this order. In that state the Os–Os pairs at 6.15 Å that are parallel in this order have a mean cosine of −1.00, and the Os–Os pairs at 8.36 Å that are opposed in this order have a mean cosine of +1.00.", "In a classical Monte Carlo (UppASD) the cooled state orders at 42 K, against 69 K in mean field. Since that state isn't the collinear order that was calculated, neither of its temperatures is given as a value.", "The remaining notes are on the crystal's structure and ground state.", "The crystal's relaxation began in space group Cm with 11 atoms in the primitive cell, and didn't keep that symmetry."]}, "run_times": {"this_property": ["r²SCAN+rVV10 single point, 13 runs (spin-polarised): from 30 s (22 atoms, 32 k-points) to 1.8 min (44 atoms, 16 k-points) on 16 vCPUs (Intel Xeon), summing to 13 min.", "UppASD, classical Heisenberg Monte Carlo temperature scan with the model's ground state (2 spins and 8 couplings per cell, supercells of some thousands of spins): 26 s on 16 vCPUs (AMD EPYC).", "Together these used 3.6 vCPU-hours."]}}